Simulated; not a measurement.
{"formula": "BiInO3", "space_group": "Pna2_1", "property": "a calculation that gave no result", "of": {"calculation": "a search for hops corrected by DFT", "settings": {"ion": "In", "by": "vacancy", "directions": 3}}, "method": {"name": "a search for hops corrected by DFT, for the crystal as relaxed in r²SCAN", "program": "UPET 0.3.1, and the DFT code"}, "notes": ["The remaining notes are on the crystal's structure and ground state.", "With spin–orbit coupling a gap in r²SCAN is usually too narrow, so it needn't be nearer the real one than the gap without."], "structure": {"cell": {"a": 5.965, "b": 5.624, "c": 8.436}, "sites": [["Bi", "4a", 0.062, 0.0049, 0], ["In", "4a", 0.0023, 0.5023, 0.2208], ["O", "4a", 0.0457, 0.611, 0.4619], ["O", "4a", 0.1671, 0.163, 0.2254], ["O", "4a", 0.2045, 0.197, 0.6427]], "relaxed_in": "r²SCAN", "starting_structure": "a calculated one from the Materials Project"}, "ground_state": {"method": "r²SCAN", "program": "dft", "energy_above_hull_meV_per_atom": 29, "magnetic_order": "none"}, "notes_on_the_results": {"notes": ["No barrier is given for In by vacancies in all three directions, since DFT didn't settle the saddle in 10 steps from the learned potential's structure. The search ran in the learned potential PET-MAD, in a supercell of 80 atoms that repeats every 11.2 Å, with the crystal's lattice held. The vacancy is made by removing In³⁺, against a uniform background charge. A real vacancy may take a lower charge than that. Energies are counted from the vacancy's lowest form, and the potential's values, in the same supercell, are in brackets. Those values and all of the potential's other figures below come from structures that the potential relaxed and DFT didn't. The hops calculated in r²SCAN are one of 4.08 Å along ⟨110⟩, with its saddle at 3.06 eV (3.14); one of 4.12 Å along ⟨110⟩, at 3.07 eV (3.20); one of 4.22 Å along c, at 3.61 eV (3.09); one of 5.87 Å along ⟨111⟩, at 4.80 eV (4.21). DFT's steps broke off before they had settled the saddle at 3.07 eV, so that energy is only the last step's, and is no result. The potential's own energies, on structures that it relaxed and DFT didn't, give 3.14 eV in this supercell. Taken as they stand, DFT's give a path in all three directions at 3.61 eV. That figure comes from a run that broke down, so it is no result. In the supercell the potential has 3.14 eV for the saddle that limits its own easiest path, and on the same structures, with no atom moved, a second potential, PET-OMat, has 3.19 eV.", "The remaining notes are on the crystal's structure and ground state.", "Without spin–orbit coupling, a wide gap in r²SCAN of an oxide of Bi is typically within about 10% of the measured edge of absorption."]}, "run_times": {"this_calculation": ["The learned potential PET-MAD, relaxations and nudged elastic bands for a vacancy's hops, then single points of the smaller cell in PET-OMat (79 atoms, at least 4 paths, minima and saddles relaxed again with 319 atoms): 22 min on 16 vCPUs (AMD EPYC).", "The learned potential PET-MAD, finite-difference Hessian to precondition DFT's steps, 5 runs (79 atoms): 52 to 83 s each on 4 vCPUs, summing to 5.9 min.", "r²SCAN single point, 39 runs (79 atoms, 1 k-point, charged cell): 21 to 36 s each on 4 vCPUs (AMD EPYC), summing to 18 min.", "Together these used 7.4 vCPU-hours."]}}